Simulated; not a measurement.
{"formula": "Tl3Y2PuS6", "space_group": "C2/m", "property": "electric field gradients and quadrupole couplings", "method": {"name": "r²SCAN+rVV10", "program": "dft", "known_error": "In our tests on 74 crystals, none a known magnet or with a U, 83 quadrupole couplings lay typically 10% from the measured ones, but small ones can be far off, and in four salts with nearly degenerate d orbitals Fe's Mössbauer splittings were mostly 1.6 to 3 times too large."}, "notes": ["The gradients are for atoms at rest. Vzz is the tensor's principal value of largest size. A coupling is the size of eQVzz/h, for the isotope's tabulated quadrupole moment Q (Stone, IAEA, INDC(NDS)-0833, 2021). A site's number counts its element's sites in the structure's order.", "Spin–orbit coupling is left out, which can move the gradients at and beside Tl and Pu. In our tests it moved some heavy elements' by next to nothing, and Bi's in Bi₂Se₃ by over half.", "We haven't compared a gradient at Tl1 and Tl2 with measurement, so the known error doesn't cover it.", "The gradients are those of the magnetic state, whose order, uneven filling of the orbitals or slight distortion can give a site a gradient or an asymmetry that the structure's symmetry forbids. Where it makes a site's atoms differ, the largest is given. An NQR line leaves out the hyperfine field of that order, which would split it.", "The remaining notes are on the crystal's structure and ground state.", "A partly filled 5f shell has several states in r²SCAN, and a calculation can end in one that is up to 0.1 eV per atom above the lowest, with another gap and another ranking of the magnetic orders.", "r²SCAN puts the filled 5f levels of plutonium too high and the empty ones too low, so the real gap may be much wider than r²SCAN's.", "With spin–orbit coupling a gap in r²SCAN+rVV10 is usually too narrow, so it needn't be nearer the real one than the gap without.", "r²SCAN+rVV10 can choose the wrong magnetic order, or give one to a crystal that really has none."], "caution": "The crystal's structure or ground state is in some doubt; see the notes after the results.", "structure": {"cell": {"a": 6.987, "b": 12.095, "c": 7.78, "beta": 107.38}, "sites": [["Tl", "2a", 0, 0, 0], ["Tl", "4g", 0, 0.3341, 0], ["Y", "4h", 0, 0.1667, 0.5], ["Pu", "2d", 0, 0.5, 0.5], ["S", "4i", 0.2284, 0, 0.7], ["S", "8j", 0.2363, 0.3308, 0.7012]], "relaxed_in": "r²SCAN+rVV10", "starting_structure": "a calculated one from the Alexandria database"}, "values": {"sites": {"Tl1": {"Vzz_1e21_V_per_m2": -7.08, "asymmetry": 0.1}, "Tl2": {"Vzz_1e21_V_per_m2": -6.95, "asymmetry": 0.07}, "Y": {"Vzz_1e21_V_per_m2": 1.83, "asymmetry": 0.07}, "Pu": {"Vzz_1e21_V_per_m2": null}, "S1": {"Vzz_1e21_V_per_m2": 1.34, "asymmetry": 0.51, "Vzz_axis": "at 57° to its shortest bond (to Y)", "isotope": "33S", "quadrupole_coupling_size_MHz": 2.25, "highest_NQR_line_MHz": 1.17}, "S2": {"Vzz_1e21_V_per_m2": 1.37, "asymmetry": 0.67, "isotope": "33S", "quadrupole_coupling_size_MHz": 2.3, "highest_NQR_line_MHz": 1.23}}}, "ground_state": {"method": "r²SCAN+rVV10", "program": "dft", "energy_above_hull_meV_per_atom": 0, "magnetic_order": "antiferromagnetic"}, "notes_on_the_results": {"notes": ["In 10²¹ V/m², Vzz comes out as +14.4 (asymmetry 0.37) at Pu. That isn't given as a value, since the f shell may be partly filled, and this calculation can't be relied on for which of its orbitals are filled.", "By Löwdin's projections, S1's p orbital along the axis of Vzz holds 1.54 electrons, and the two across it 1.58 each on average; S2's p orbital along the axis of Vzz holds 1.54 electrons, and the two across it 1.59 each on average. These counts move charge from anions to cations, so they compare only between sites with like neighbours, and to about 0.03 electron. In our tests an imbalance of under 0.2 electron followed the gradient poorly.", "The remaining notes are on the crystal's structure and ground state.", "The ground state's moments on plutonium are the spins alone, without the orbital moments that spin–orbit coupling brings. The real moments on plutonium, and their order, may be quite different, or they may vanish.", "In its magnetic order, a distortion strains the crystal by up to 0.2% and shifts atoms by up to 0.02 Å, which is averaged out in the structure that is given."]}, "run_times": {"this_property": ["r²SCAN+rVV10 single point with electric field gradients (24 atoms, 90 k-points, spin-polarised): 4.1 min on 16 vCPUs (Intel Xeon).", "r²SCAN+rVV10 single point (24 atoms, 90 k-points, spin-polarised): 5.8 min on 16 vCPUs (Intel Xeon).", "Together these used 2.6 vCPU-hours."]}}